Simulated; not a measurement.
{"material": "amorphous In₆₂Zn₃₈ oxide", "family": "amorphous oxide semiconductors", "design": {"base": "In", "second": "Zn", "second_percent": 38, "third": null, "third_percent": 0, "fourth": null, "fourth_percent": 0}, "nominal_atomic_percent": {"In": 26.84, "O": 56.71, "Zn": 16.45}, "method": "One cell of this glass, which learned potentials quenched from the melt and DFT then relaxed. One cell's values scatter about the glass's. Springs kept the hot anions from pairing. So fast a quench leaves more disorder than a real glass has, and the composition may really crystallise or unmix. VASP then calculated the cells in r²SCAN+rVV10 at one k-point, without spin. A cell counts as relaxed if no force is over 0.15 eV/Å. A learned potential proposes how the ions follow a strain or a field, and directions in which it slides are pinned. That can leave one cell's modulus a fifth too high. The moduli are Voigt's averages, an upper bound. Neighbours are counted within 1.32 times the cation's usual distance to its three nearest anions, and their means are over the cations. The mean bond length averages each kind of bond's median. The formation energy is from the elements' crystals and molecules, whose runs had their own cutoff and k-meshes, with no correction. The electrons' responses are plain r²SCAN's. ε∞ is from our DFT code, by perturbation theory on a 3×3×3 mesh, with the cells as VASP had relaxed them. The ions' part of κ is VASP's, with Born charges from a finite field at one k-point. The spectrum is VASP's, of independent electrons on a 3×3×3 mesh, with the empty bands raised by HSE06's shift. Tauc's line is fitted where α is 30,000 to 200,000 per cm, and no gap is given where it ends well below the cells' lowest transitions. The index is at 633 nm, from our DFT code's ε∞, with that spectrum's dispersion.", "check_against_measurements": {"summary": "Against measurements on dense films and bulk glasses of oxides and oxynitrides, this method's mean error, and its root-mean-square error in a change, were: density 1% low and 5% (45 cases); Young's modulus 18% low and 21% (29 cases); index 1% high and 3% (34 cases); dielectric constant κ 3% low and 37% (76 cases); Tauc gap 13% low and 23% (31 cases, and 1 with no value). Over amorphous materials of all sorts, they were 1% high and 2% for 50 bond lengths, and 1% high and 13% for 53 coordination numbers. No formation energy or thermal conductivity was compared. Those cases had ε∞ from VASP's finite field at one k-point, so the index and κ with our DFT code's ε∞ haven't been compared with measurements.", "properties": {"density": {"bar": "met", "least_change_taken_as_resolved": "12%"}, "Young's modulus": {"bar": "missed, with an error in a change of 21% (23% among films), against a bar of 11% and 64% for predicting no change", "least_change_taken_as_resolved": "26%"}, "refractive index": {"bar": "missed, with an error in a change of 4.1% among films, against a bar of 3.5% and 19% for predicting no change", "least_change_taken_as_resolved": "7%"}, "dielectric constant κ": {"bar": "missed, with an error in a change of 37% (45% among films), against a bar of 15% and 90% for predicting no change", "least_change_taken_as_resolved": "57%"}, "mean bond length": {"bar": "missed, with an error in a change of 2.7% among films, against a bar of 2% and 22% for predicting no change", "least_change_taken_as_resolved": "4%"}, "mean coordination number": {"bar": "missed, with an error in a change of 13% (15% among films), against a bar of 10% and 69% for predicting no change", "least_change_taken_as_resolved": "17%"}}}, "atoms_in_the_cell": {"In": 26, "O": 55, "Zn": 16}, "density_g_per_cm3": 6.354, "youngs_modulus_gpa": 107.962, "mean_coordination": 4.905, "mean_bond_length_angstrom": 2.101, "formation_energy_ev_per_atom": -1.7, "static_dielectric_constant": 14.562, "refractive_index": 2.195, "bulk_modulus_gpa": 103.48, "shear_modulus_gpa": 40.706, "electronic_dielectric_constant": 4.438, "hse06_gap_between_levels_at_gamma_ev": 2.233, "failures": [], "structure_from_the_learned_potential": {"cubic_cell_side_angstrom": 10.88, "positions_angstrom": {"In": [[6.297, 9.085, 5.965], [5.898, 5.05, 0.104], [9.664, 3.03, 7.587], [0.111, 8.461, 2.037], [5.963, 6.581, 3.416], [4.205, 6.695, 6.316], [1.509, 4.789, 6.907], [2.387, 9.514, 10.82], [9.758, 8.936, 7.648], [8.332, 7.942, 10.753], [6.635, 3.862, 5.367], [5.047, 9.009, 9.178], [8.856, 6.171, 5.496], [8.96, 5.614, 2.217], [1.836, 3.307, 9.881], [3.637, 3.516, 1.83], [10.36, 5.655, 9.801], [5.064, 1.409, 10.323], [8.26, 2.834, 10.381], [10.497, 0.306, 10.486], [3.236, 8.822, 3.357], [7.634, 10.807, 8.972], [1.619, 0.74, 7.631], [10.653, 3.022, 4.681], [5.27, 0.973, 3.338], [8.079, 8.956, 3.215]], "O": [[1.826, 3.564, 5.239], [7.164, 1.031, 10.722], [4.713, 7.804, 2.066], [3.46, 10.832, 3.009], [3.927, 2.645, 3.79], [6.707, 6.575, 9.965], [1.973, 2.386, 1.163], [6.733, 9.234, 10.391], [5.21, 2.169, 1.433], [7.902, 9.814, 7.159], [8.854, 4.343, 8.986], [7.876, 4.222, 1.023], [1.169, 9.067, 3.925], [3.151, 0.659, 6.321], [6.111, 3.39, 9.735], [2.184, 6.412, 5.686], [5.41, 7.953, 7.449], [5.045, 5.314, 4.922], [7.53, 7.23, 2.003], [7.386, 5.332, 6.678], [0.044, 3.843, 10.728], [4.594, 8.141, 4.786], [9.042, 2.239, 5.774], [6.03, 0.137, 5.255], [3.734, 5.18, 7.727], [10.471, 4.092, 2.897], [1.455, 0.065, 9.543], [5.639, 2.757, 6.748], [1.335, 5.4, 8.908], [2.692, 5.242, 2.757], [3.635, 5.079, 0.022], [10.138, 7.603, 6.161], [0.869, 10.346, 1.183], [6.631, 10.378, 2.439], [3.53, 2.397, 9.207], [9.413, 9.664, 9.617], [10.023, 6.757, 0.691], [9.213, 1.482, 8.958], [10.337, 4.624, 6.168], [0.816, 1.271, 3.996], [9.186, 7.138, 8.848], [0.905, 2.742, 7.915], [3.233, 8.055, 9.56], [4.287, 10.326, 0.043], [5.52, 0.143, 8.486], [2.095, 7.978, 1.487], [6.913, 2.3, 3.875], [0.225, 10.343, 6.76], [5.409, 4.882, 2.135], [9.545, 1.583, 0.986], [9.155, 9.386, 1.438], [7.807, 5.106, 3.947], [7.358, 7.742, 4.751], [9.076, 10.458, 4.21], [10.43, 6.817, 3.446]], "Zn": [[3.376, 6.515, 1.344], [1.822, 0.753, 2.313], [0.049, 2.861, 1.494], [2.598, 1.7, 4.841], [3.1, 6.182, 9.302], [7.902, 0.851, 5.049], [8.107, 0.313, 1.428], [0.02, 10.517, 4.835], [0.815, 7.617, 5.135], [0.92, 5.526, 3.125], [4.826, 3.628, 8.225], [5.599, 9.316, 1.161], [4.996, 0.978, 6.772], [6.735, 3.373, 2.338], [3.393, 4.454, 4.487], [7.598, 5.88, 8.439]]}}, "structure_relaxed_by_dft": {"cubic_cell_side_angstrom": 10.868, "positions_angstrom": {"In": [[6.297, 9.069, 5.961], [5.883, 5.052, 0.1], [9.646, 3.041, 7.577], [0.114, 8.45, 2.036], [5.963, 6.562, 3.407], [4.204, 6.681, 6.303], [1.507, 4.784, 6.898], [2.383, 9.505, 10.809], [9.757, 8.937, 7.646], [8.321, 7.937, 10.747], [6.66, 3.844, 5.363], [5.059, 8.975, 9.177], [8.863, 6.173, 5.476], [8.96, 5.604, 2.21], [1.848, 3.327, 9.876], [3.63, 3.508, 1.829], [10.338, 5.647, 9.789], [5.056, 1.4, 10.309], [8.245, 2.833, 10.364], [10.49, 0.319, 10.476], [3.239, 8.803, 3.351], [7.629, 10.797, 8.963], [1.63, 0.757, 7.633], [10.633, 3.017, 4.677], [5.264, 0.967, 3.336], [8.073, 8.941, 3.211]], "O": [[1.818, 3.567, 5.223], [7.153, 1.035, 10.71], [4.707, 7.784, 2.061], [3.459, 10.808, 2.999], [3.922, 2.633, 3.781], [6.654, 6.59, 9.938], [1.967, 2.381, 1.154], [6.735, 9.235, 10.388], [5.199, 2.16, 1.429], [7.896, 9.8, 7.148], [8.828, 4.346, 8.979], [7.863, 4.236, 1.006], [1.176, 9.059, 3.911], [3.148, 0.651, 6.307], [6.09, 3.388, 9.728], [2.188, 6.405, 5.669], [5.401, 7.934, 7.442], [5.059, 5.303, 4.923], [7.521, 7.213, 1.987], [7.397, 5.325, 6.661], [0.037, 3.835, 10.705], [4.597, 8.129, 4.78], [8.987, 2.279, 5.761], [6.018, 0.129, 5.242], [3.712, 5.165, 7.707], [10.459, 4.096, 2.9], [1.453, 0.056, 9.53], [5.653, 2.752, 6.747], [1.327, 5.404, 8.899], [2.686, 5.232, 2.758], [3.607, 5.047, 0.014], [10.144, 7.585, 6.186], [0.861, 10.333, 1.182], [6.624, 10.361, 2.45], [3.512, 2.368, 9.182], [9.409, 9.661, 9.608], [10.028, 6.754, 0.696], [9.207, 1.486, 8.944], [10.33, 4.627, 6.154], [0.804, 1.278, 3.99], [9.163, 7.136, 8.851], [0.902, 2.755, 7.908], [3.223, 8.052, 9.538], [4.282, 10.306, 0.04], [5.511, 0.129, 8.476], [2.092, 7.965, 1.481], [6.906, 2.291, 3.859], [0.24, 10.336, 6.758], [5.397, 4.875, 2.129], [9.53, 1.592, 0.987], [9.148, 9.373, 1.442], [7.802, 5.093, 3.934], [7.361, 7.726, 4.746], [9.072, 10.434, 4.215], [10.403, 6.818, 3.462]], "Zn": [[3.36, 6.499, 1.337], [1.818, 0.75, 2.312], [0.051, 2.868, 1.497], [2.588, 1.705, 4.838], [3.092, 6.182, 9.287], [7.895, 0.847, 5.043], [8.096, 0.318, 1.43], [0.029, 10.499, 4.832], [0.818, 7.621, 5.136], [0.924, 5.516, 3.178], [4.814, 3.621, 8.214], [5.588, 9.307, 1.168], [4.996, 0.97, 6.766], [6.733, 3.362, 2.321], [3.404, 4.446, 4.491], [7.57, 5.887, 8.422]]}}, "run_times": ["melt and quench on the learned potential PET-MAD-S 1.6, 2 runs (97 atoms): 3,447 to 5,410 s each on 16 vCPUs (AMD EPYC, Intel Xeon).", "r²SCAN response to a field in our DFT code, 4 runs (97 atoms): 27 to 47 s each on one H100."]}